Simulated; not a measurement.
{"series": "Guests put into the same voids of amorphous Ru₇₂B₂₈, in which only the guest changes", "guest": "Nb", "host": "amorphous Ru₇₂B₂₈", "what": "One extra Nb atom, put in turn into each cell's roomiest void and the roomiest that lies 4.5 Å or more from that, and the lowest way that was found out of the place in which it comes to rest. That can be the site of a host atom, which it has pushed away. These are single hops, often uphill or with neighbours moving too, and not a path across the film.", "method": "Plane-wave PAW DFT in our DFT code, in neutral cells at the host's own lattice, with a Gaussian smearing of 0.1 eV and no vibrational terms. r²SCAN relaxed the atoms to about 0.025 eV/Å, and ran climbing-image elastic bands to 0.06, at the one k-point (¼, ¼, ¼) and without the program's default test that a top has only one unstable direction. Its energies are single points with a search for lower electronic states, on a shifted 2×2×2 mesh, with a smooth cutoff centred on 510 eV, and are extrapolated to no smearing. PBEsol and RPBE have the same structures, scaled to the host's volume in that functional, with no relaxation or search of their own, so a very low barrier can come out negative. They start from r²SCAN's state, or for a foreign guest from V to Ni afresh, with a moment on it.", "search": "The learned potential PET-MAD-S 1.6 let the guest fall, up to six times, to any lower state that it found within 2 Å or behind a barrier under 0.3 eV. It then pulled it in up to 16 directions until it rested in a well 2 Å or more away, and relaxed up to six of those paths. r²SCAN ran up to four of the lowest. From r²SCAN's start, another learned potential then made bands to up to 32 points around the guest, and r²SCAN ran up to three of the lowest. Where r²SCAN met a lower start, both searches proposed again from there, for up to six rounds in all. r²SCAN's lowest band from the last start that moves the guest 1.8 Å or more is given, with any that ends in a well preferred. In 1 of the voids a like guest's result pointed to a much lower path or site, so its path, or its whole structure with this guest in its place, was tried too, with more rounds from any lower start. ", "definitions": "The solution energy is the cell's with the guest, less the host's and that of an atom of the guest's element. Where the host relaxed to a lower state once the guest was taken out, that state is the reference (host_settled_by_eV). The barrier is the path's top over its start, and the top over the element is the sum of those two. Any settling of the glass along the path counts in its top and end. Where the guest's resting place includes the chief moves of a still lower state, which the same cell reached once a guest was taken out in another run, that one is the reference (host_settled_in_another_run_by_eV). An element's reference is its crystal, relaxed in each functional: body-centred cubic Nb. A rate is (kT/h) exp(−barrier/kT), with that prefactor assumed, for a guest that is already at the start. It ignores the hop back, and so is no rate of diffusion. Neighbours lie within 0.45 Å of the sum of the two covalent radii. Charges and volumes are Bader's, and are null where the program warned of unstable basins at or beside the guest, and for Be, whose charges proved erratic. Moments are Hirshfeld's, and in a host that is otherwise no magnet a small one on the cell alone may be an artefact. atoms_near lists those within 3.6 Å of the guest, by their x, y and z from it in Å. band is at the one k-point, and gives each image's distance of the guest from its start in Å, and its energy in eV. Of the other bands, an unfinished one was usually stopped as too high, so its top is no saddle, and one to no well ends under 0.05 eV below its top. band's_warnings are the program's own codes. estimated_change_at_a_relaxed_volume_eV comes from the pressures and the bulk modulus, and isn't included in any value.", "lab_check": "This missed its check. In 16 scored cases in Pd–Cu–Si and Fe–Ni–B glasses, the main method's mean barrier was on average 58% from the measured activation energy of diffusion (as tabulated by Faupel et al., Rev. Mod. Phys., 2003), and too low in all, where our mark was 25%. So these single hops' barriers and rates shouldn't be taken for those of long-range diffusion. Changes between guests in one glass were off by a mean of 0.84 eV, or 95% of their measured size, and 29 of the 45 over 0.3 eV had the right sign. No solution energy was checked.", "known_errors": "Sites differ, so in nitrides and carbides a case's mean solution energy has a standard error of about 0.24 eV (34% of its typical size), and its mean barrier one of 0.23 eV (18%). In other hosts those are 0.16 eV (26%) and 0.18 eV (16%). A missed path leaves a barrier too high, and a missed site leaves a solution energy too high and usually its barrier too low. A settling of the glass that no run exposed counts as binding, and leaves a solution energy too low. The later rounds of the search lowered the first round's top by over 0.1 eV in 161 of 791 voids. In 5% of hops the motion across the top is chiefly the host's, so the barrier of the guest's own step may differ. In 15 cases, a search twice as hard from another seed moved 90 solution energies by a mean of 0.24 eV (31% of their mean size): 22 down and 14 up by over 0.1 eV, and at worst by 2.0. It moved 88 barriers by a mean of 0.29 eV (22% of their mean size): 22 down and 24 up by over 0.1 eV, and at worst by 2.5. It moved those 15 cases' mean barriers by a mean of 0.16 eV (12% of their mean size). Going from the one k-point to the mesh moved 1309 barriers of voids and vacancies by a mean of 0.05 eV (5% of their mean size), and a 3×3×3 mesh then moved 16 voids' barriers by a mean of 0.02 eV (1% of their mean size). VASP's r²SCAN, on the same structures, differed from 23 barriers by a mean of 0.005 eV (0.5% of their mean size). The test of a top's order left 13 voids' barriers unchanged, 12 of them in metallic glasses. Three more, in trial cells of nitrides, gave no comparison, as the repeat found a lower start. No larger cell was tried.", "the_host": {"cells": "3 periodic cells with no surface, chosen from four or five for a low energy and no strong Bragg peak, though so small a cell can be partly ordered or demixed. Learned potentials quenched them from the melt (NEP89, under 1 GPa, at about 10, 40 and 600 K/ps). The learned PET-MAD-S 1.6 annealed each briefly and kept whichever of 270 or more local disturbances, swaps of unlike atoms among them, lowered it, and r²SCAN relaxed it to about zero stress. Such a glass can still settle further, and a deposited film can be more porous, less pure or crystalline.", "atoms_in_a_cell": {"B": 30, "Ru": 78}, "in_r²SCAN_without_spin": {"density_g_cm3": 10.73, "one_cell's_rough_bulk_modulus_GPa": 310, "states_at_the_Fermi_level_per_eV_and_atom": 0.76, "mean_Bader_charges_e": {"B": -0.12, "Ru": 0.05}}}, "over_the_voids": {"solution_energy_eV": {"count": 6, "mean": {"r²SCAN": -0.39, "PBEsol": -0.29, "RPBE": -0.33}, "r²SCAN's_range": [-0.96, -0.02], "r²SCAN's_standard_error": 0.14, "methods'_agreement_beyond_0.05_eV": {"on_each_member's_sign": {"agree": 3, "disagree": 0, "too_close_to_tell": 3}, "on_each_pair's_order": {"agree": 12, "disagree": 0, "too_close_to_tell": 3}}}, "barrier_eV": {"count": 6, "mean": {"r²SCAN": 2.29, "PBEsol": 2.41, "RPBE": 2.19}, "r²SCAN's_range": [1.67, 3.39], "r²SCAN's_standard_error": 0.29, "methods'_agreement_beyond_0.05_eV": {"on_each_member's_sign": {"agree": 6, "disagree": 0}, "on_each_pair's_order": {"agree": 11, "disagree": 0, "too_close_to_tell": 4}}}, "top_over_the_element_eV": {"count": 6, "mean": {"PBEsol": 2.12, "RPBE": 1.86}, "r²SCAN's_range": [0.71, 3.37], "r²SCAN's_standard_error": 0.39, "methods'_agreement_beyond_0.05_eV": {"on_each_member's_sign": {"agree": 6, "disagree": 0}, "on_each_pair's_order": {"agree": 13, "disagree": 0, "too_close_to_tell": 2}}}}, "voids": [{"cell": 1, "solution_energy_eV": {"r²SCAN": -0.02, "PBEsol": 0.04, "RPBE": 0.01}, "barrier_eV": {"r²SCAN": 3.39, "PBEsol": 3.56, "RPBE": 3.17}, "top_over_the_element_eV": {"r²SCAN": 3.37, "PBEsol": 3.59, "RPBE": 3.19}, "end_over_start_eV": {"r²SCAN": 3.07, "PBEsol": 3.09, "RPBE": 2.85}, "log10_of_the_hop's_rate_per_s": {"100 °C": {"r²SCAN": -32.9, "PBEsol": -35.2, "RPBE": -30.0, "spread": 5.2}, "400 °C": {"r²SCAN": -12.3, "PBEsol": -13.5, "RPBE": -10.6, "spread": 2.9}}, "in_r²SCAN": {"start's_distance_from_the_void_Å": 1.3, "at_the_start": {"neighbours": {"B": {"count": 3, "shortest_Å": 2.54, "mean_Å": 2.65}, "Ru": {"count": 12, "shortest_Å": 2.62, "mean_Å": 2.86}}, "charge_e": 1.4, "volume_Å³": 12.2, "moment_μB": 0.0, "atoms_near": "B 2.20 0.98 0.80; B 0.34 -1.82 1.83; Ru -2.61 0.11 -0.19; Ru 2.26 -1.38 0.27; Ru 2.20 0.79 -1.31; Ru -1.33 -1.41 -1.90; Ru 1.10 0.02 2.49; Ru -0.81 1.85 1.88; Ru -1.51 -2.18 0.85; Ru -0.97 1.81 -1.92; B 0.41 -2.78 0.26; Ru 0.59 -0.36 -2.95; Ru 0.77 2.94 -0.07; Ru -1.43 -0.50 2.74; Ru 1.14 -2.74 -1.71; B 2.56 -1.18 -2.08; B -2.83 0.95 2.00"}, "host_atoms_displaced_over_1_Å_at_the_start": {"B": 6, "Ru": 8}, "rise_in_the_cell's_pressure_on_insertion_GPa": 4.3, "estimated_change_at_a_relaxed_volume_eV": {"solution_energy": -0.23, "barrier": -0.25}, "at_the_top": {"neighbours": {"B": {"count": 2, "shortest_Å": 2.36, "mean_Å": 2.4}, "Ru": {"count": 11, "shortest_Å": 2.49, "mean_Å": 2.84}}, "charge_e": 1.35, "volume_Å³": 12.1, "moment_μB": 0.0, "atoms_near": "B -1.05 -0.23 -2.11; B -0.95 0.90 2.05; Ru 1.01 -1.38 -1.81; Ru 1.02 1.75 1.60; Ru 0.42 1.47 -2.10; Ru 0.02 -2.54 0.67; Ru -2.60 -0.57 -0.53; Ru -0.99 2.57 -0.01; Ru 0.44 -0.78 2.64; Ru -1.96 -1.14 1.79; Ru 2.77 0.70 -1.11; B 2.00 -2.11 1.42; Ru -1.35 -2.53 -1.60; Ru 2.75 -0.20 2.02; B -2.34 -2.60 0.22; B 2.02 -2.94 -0.17"}, "moving_most_across_the_top": "the guest", "at_the_end": {"neighbours": {"B": {"count": 2, "shortest_Å": 2.33, "mean_Å": 2.38}, "Ru": {"count": 12, "shortest_Å": 2.62, "mean_Å": 2.85}}, "charge_e": 1.35, "volume_Å³": 12.2, "moment_μB": 0.0}, "jump_Å": 2.36, "neighbours_left_behind": 8, "other_atoms_that_moved_over_1_Å": ["Ru 2.5", "B 1.8", "Ru 1.6", "Ru 1.2", "B 1.1"], "band": [[0.0, 0.0], [0.3, 0.48], [0.5, 0.66], [0.6, 1.18], [0.8, 1.97], [1.4, 2.93], [1.9, 3.37], [2.3, 3.13], [2.5, 2.87], [2.4, 3.04], [2.4, 2.94]], "band's_warnings": ["neb_end_point"], "other_bands'_tops_eV": ["2.94 (to no well)", "3.51 (unfinished)", "4.02 (unfinished)", "4.49 (unfinished)"], "moved_with_spin": false, "rise_in_the_cell's_pressure_from_start_to_top_GPa": 1.92}}, {"cell": 1, "solution_energy_eV": {"r²SCAN": -0.41, "PBEsol": -0.15, "RPBE": -0.26}, "barrier_eV": {"r²SCAN": 2.0, "PBEsol": 1.87, "RPBE": 1.81}, "top_over_the_element_eV": {"r²SCAN": 1.59, "PBEsol": 1.71, "RPBE": 1.55}, "end_over_start_eV": {"r²SCAN": 1.84, "PBEsol": 1.74, "RPBE": 1.66}, "log10_of_the_hop's_rate_per_s": {"100 °C": {"r²SCAN": -14.1, "PBEsol": -12.4, "RPBE": -11.5, "spread": 2.6}, "400 °C": {"r²SCAN": -1.8, "PBEsol": -0.8, "RPBE": -0.4, "spread": 1.4}}, "in_r²SCAN": {"start's_distance_from_the_void_Å": 1.2, "at_the_start": {"neighbours": {"B": {"count": 3, "shortest_Å": 2.58, "mean_Å": 2.66}, "Ru": {"count": 12, "shortest_Å": 2.59, "mean_Å": 2.86}}, "charge_e": 1.45, "volume_Å³": 12.1, "moment_μB": 0.0}, "host_atoms_displaced_over_1_Å_at_the_start": {"B": 1, "Ru": 3}, "rise_in_the_cell's_pressure_on_insertion_GPa": 4.7, "estimated_change_at_a_relaxed_volume_eV": {"solution_energy": -0.27, "barrier": -0.06}, "at_the_top": {"neighbours": {"B": {"count": 3, "shortest_Å": 2.32, "mean_Å": 2.45}, "Ru": {"count": 11, "shortest_Å": 2.41, "mean_Å": 2.86}}, "charge_e": 1.38, "volume_Å³": 11.8, "moment_μB": 0.0}, "moving_most_across_the_top": "Ru, 2.4 Å from the guest", "at_the_end": {"neighbours": {"B": {"count": 3, "shortest_Å": 2.3, "mean_Å": 2.42}, "Ru": {"count": 11, "shortest_Å": 2.47, "mean_Å": 2.85}}, "charge_e": 1.4, "volume_Å³": 11.9, "moment_μB": 0.0}, "jump_Å": 1.98, "neighbours_left_behind": 7, "other_atoms_that_moved_over_1_Å": ["Ru 1.7"], "band": [[0.0, 0.0], [0.1, 0.05], [0.1, 0.16], [0.3, 0.26], [0.4, 0.34], [0.4, 0.35], [0.6, 0.53], [1.0, 1.33], [1.4, 1.86], [1.7, 2.02], [2.0, 1.9]], "other_bands'_tops_eV": ["2.73 (unfinished)", "3.35 (unfinished)"], "proposed_paths_that_gave_no_band": 1, "moved_with_spin": false, "rise_in_the_cell's_pressure_from_start_to_top_GPa": 0.48}}, {"cell": 2, "took_the_site_of_a_host_atom": "Ru", "doubts": ["Some of these results are doubtful; see the notes after them."], "solution_energy_eV": {"r²SCAN": -0.33, "PBEsol": -0.04, "RPBE": -0.27}, "barrier_eV": {"r²SCAN": 2.96, "PBEsol": 3.01, "RPBE": 2.85}, "top_over_the_element_eV": {"r²SCAN": 2.64, "PBEsol": 2.97, "RPBE": 2.58}, "end_over_start_eV": {"r²SCAN": 1.85, "PBEsol": 1.74, "RPBE": 1.85}, "log10_of_the_hop's_rate_per_s": {"100 °C": {"r²SCAN": -27.1, "PBEsol": -27.8, "RPBE": -25.5, "spread": 2.3}, "400 °C": {"r²SCAN": -9.0, "PBEsol": -9.4, "RPBE": -8.2, "spread": 1.2}}, "in_r²SCAN": {"start's_distance_from_the_void_Å": 1.5, "at_the_start": {"neighbours": {"B": {"count": 3, "shortest_Å": 2.39, "mean_Å": 2.44}, "Ru": {"count": 12, "shortest_Å": 2.59, "mean_Å": 2.88}}, "charge_e": 1.44, "volume_Å³": 11.8, "moment_μB": 0.0}, "host_atoms_displaced_over_1_Å_at_the_start": {"B": 3, "Ru": 3}, "rise_in_the_cell's_pressure_on_insertion_GPa": 5.24, "estimated_change_at_a_relaxed_volume_eV": {"solution_energy": -0.34, "barrier": -0.14}, "at_the_top": {"neighbours": {"B": {"count": 1, "shortest_Å": 2.63, "mean_Å": 2.63}, "Ru": {"count": 12, "shortest_Å": 2.46, "mean_Å": 2.89}}, "charge_e": 1.43, "volume_Å³": 12.2, "moment_μB": 0.0}, "moving_most_across_the_top": "B, 4.1 Å from the guest", "at_the_end": {"neighbours": {"B": {"count": 2, "shortest_Å": 2.5, "mean_Å": 2.56}, "Ru": {"count": 11, "shortest_Å": 2.44, "mean_Å": 2.85}}, "charge_e": 1.45, "volume_Å³": 12.1, "moment_μB": 0.0}, "jump_Å": 2.46, "neighbours_left_behind": 8, "other_atoms_that_moved_over_1_Å": ["B 2.1", "B 2.0", "Ru 1.9", "Ru 1.5", "B 1.5", "Ru 1.4", "B 1.1", "Ru 1.1"], "band": [[0.0, 0.0], [0.1, 0.34], [0.6, 1.06], [1.2, 1.69], [1.8, 1.88], [2.1, 2.1], [2.3, 2.7], [2.6, 2.97], [2.7, 3.0], [2.6, 2.22], [2.5, 1.85]], "other_bands'_tops_eV": ["3.01", "3.02", "3.36 (to no well)", "4.34 (unfinished)", "4.98 (unfinished)"], "moved_with_spin": false, "rise_in_the_cell's_pressure_from_start_to_top_GPa": 0.96}, "notes_on_the_results": {"doubts": ["The motion across the top is chiefly that of other atoms, so the barrier of the hopping atom's own step may differ."]}}, {"cell": 2, "took_the_site_of_a_host_atom": "Ru", "barrier_eV": {"PBEsol": 1.9, "RPBE": 1.74}, "end_over_start_eV": {"PBEsol": 0.59, "RPBE": 0.6}, "log10_of_the_hop's_rate_per_s": {"100 °C": {"r²SCAN": -10.4, "PBEsol": -12.8, "RPBE": -10.6, "spread": 2.4}, "400 °C": {"r²SCAN": 0.3, "PBEsol": -1.1, "RPBE": 0.1, "spread": 1.4}}, "in_r²SCAN": {"start's_distance_from_the_void_Å": 2.3, "at_the_start": {"neighbours": {"B": {"count": 2, "shortest_Å": 2.44, "mean_Å": 2.47}, "Ru": {"count": 12, "shortest_Å": 2.59, "mean_Å": 2.89}}, "charge_e": 1.44, "volume_Å³": 12.4, "moment_μB": 0.0}, "host_atoms_displaced_over_1_Å_at_the_start": {"B": 1, "Ru": 3}, "rise_in_the_cell's_pressure_on_insertion_GPa": 4.51, "estimated_change_at_a_relaxed_volume_eV": {"solution_energy": -0.25, "barrier": -0.14}, "at_the_top": {"neighbours": {"B": {"count": 2, "shortest_Å": 2.47, "mean_Å": 2.59}, "Ru": {"count": 9, "shortest_Å": 2.39, "mean_Å": 2.74}}, "charge_e": 1.39, "volume_Å³": 12.6, "moment_μB": 0.0}, "moving_most_across_the_top": "B, 3.0 Å from the guest", "at_the_end": {"neighbours": {"B": {"count": 3, "shortest_Å": 2.41, "mean_Å": 2.58}, "Ru": {"count": 11, "shortest_Å": 2.44, "mean_Å": 2.82}}, "charge_e": 1.43, "volume_Å³": 11.6, "moment_μB": 0.0}, "jump_Å": 2.29, "neighbours_left_behind": 6, "other_atoms_that_moved_over_1_Å": ["Ru 2.6", "Ru 2.2", "Ru 1.8", "Ru 1.7", "B 1.6", "Ru 1.6", "Ru 1.5", "B 1.3", "B 1.3", "B 1.2", "Ru 1.1", "B 1.1"], "band": [[0.0, 0.0], [0.1, 0.44], [0.2, 0.51], [0.3, 0.63], [0.3, 0.91], [0.6, 1.13], [0.9, 1.37], [1.9], [2.3, 1.53], [2.2, 0.68], [2.3, 0.67]], "band's_warnings": ["neb_end_point"], "other_bands'_tops_eV": ["2.44 (unfinished)", "2.52 (unfinished)"], "moved_with_spin": false, "rise_in_the_cell's_pressure_from_start_to_top_GPa": 1.1}}, {"cell": 3, "solution_energy_eV": {"r²SCAN": -0.96, "PBEsol": -1.02, "RPBE": -0.91}, "barrier_eV": {"r²SCAN": 1.67, "PBEsol": 1.91, "RPBE": 1.58}, "top_over_the_element_eV": {"r²SCAN": 0.71, "PBEsol": 0.88, "RPBE": 0.66}, "end_over_start_eV": {"r²SCAN": 1.43, "RPBE": 1.37}, "log10_of_the_hop's_rate_per_s": {"100 °C": {"r²SCAN": -9.7, "PBEsol": -12.9, "RPBE": -8.4, "spread": 4.5}, "400 °C": {"r²SCAN": 0.6, "PBEsol": -1.1, "RPBE": 1.3, "spread": 2.4}}, "in_r²SCAN": {"start's_distance_from_the_void_Å": 0.8, "at_the_start": {"neighbours": {"B": {"count": 3, "shortest_Å": 2.54, "mean_Å": 2.59}, "Ru": {"count": 13, "shortest_Å": 2.46, "mean_Å": 2.9}}, "charge_e": 1.42, "volume_Å³": 11.6, "moment_μB": 0.0, "atoms_near": "Ru -1.48 1.24 1.52; Ru 0.44 -1.51 -1.93; B 0.20 2.51 0.34; Ru 1.23 -2.20 0.43; B -2.30 -0.74 0.91; B 1.91 1.81 0.13; Ru 0.91 1.81 -1.80; Ru -1.29 0.42 -2.39; Ru 0.40 -0.80 2.63; Ru 2.52 0.07 1.18; Ru -2.13 -1.76 -0.96; Ru 2.77 -0.08 -1.50; Ru -1.54 2.67 -0.86; Ru -1.22 -2.56 1.50; Ru 1.12 1.96 2.35; Ru -3.40 0.59 -0.42"}, "host_atoms_displaced_over_1_Å_at_the_start": {"B": 2}, "rise_in_the_cell's_pressure_on_insertion_GPa": 3.48, "estimated_change_at_a_relaxed_volume_eV": {"solution_energy": -0.17, "barrier": -0.15}, "at_the_top": {"neighbours": {"B": {"count": 3, "shortest_Å": 2.24, "mean_Å": 2.32}, "Ru": {"count": 10, "shortest_Å": 2.46, "mean_Å": 2.73}}, "charge_e": 1.35, "volume_Å³": 10.9, "moment_μB": 0.0, "atoms_near": "B -1.30 -1.67 0.73; B 1.53 1.74 0.07; B -0.16 2.41 0.11; Ru -0.16 -2.04 -1.36; Ru -2.05 0.42 1.34; Ru 0.42 1.52 -1.96; Ru 2.14 -0.51 1.38; Ru -1.74 -0.01 -2.03; Ru 2.21 -0.68 -1.39; Ru 0.76 1.43 2.22; Ru -0.21 -1.08 2.66; Ru 0.51 -2.89 0.95; Ru -2.10 2.22 -0.72; Ru 0.53 -0.69 -3.48"}, "moving_most_across_the_top": "B, 2.2 Å from the guest", "at_the_end": {"neighbours": {"B": {"count": 3, "shortest_Å": 2.36, "mean_Å": 2.46}, "Ru": {"count": 10, "shortest_Å": 2.47, "mean_Å": 2.79}}, "charge_e": 1.4, "volume_Å³": 11.6, "moment_μB": 0.0}, "jump_Å": 2.45, "neighbours_left_behind": 10, "other_atoms_that_moved_over_1_Å": ["Ru 1.8"], "band": [[0.0, 0.0], [0.1, 0.31], [0.2, 0.55], [0.7, 1.54], [1.0, 1.51], [1.8, 0.42], [2.1, 0.2], [2.2, 0.24], [2.3, 0.59], [2.4, 1.17], [2.5, 1.31]], "band's_warnings": ["neb_end_point"], "other_bands'_tops_eV": ["2.21", "2.21", "2.89", "2.44 (unfinished)", "4.27 (unfinished)"], "moved_with_spin": false, "rise_in_the_cell's_pressure_from_start_to_top_GPa": 1.31}}, {"cell": 3, "took_the_site_of_a_host_atom": "Ru", "solution_energy_eV": {"r²SCAN": -0.52, "PBEsol": -0.53, "RPBE": -0.47}, "barrier_eV": {"r²SCAN": 1.97, "PBEsol": 2.21, "RPBE": 1.97}, "top_over_the_element_eV": {"r²SCAN": 1.45, "PBEsol": 1.68, "RPBE": 1.5}, "end_over_start_eV": {"r²SCAN": 0.43, "PBEsol": 0.58, "RPBE": 0.5}, "log10_of_the_hop's_rate_per_s": {"100 °C": {"r²SCAN": -13.7, "PBEsol": -17.0, "RPBE": -13.7, "spread": 3.3}, "400 °C": {"r²SCAN": -1.6, "PBEsol": -3.4, "RPBE": -1.6, "spread": 1.8}}, "host_settled_in_another_run_by_eV": {"r²SCAN": 0.11}, "in_r²SCAN": {"start's_distance_from_the_void_Å": 1.7, "at_the_start": {"neighbours": {"B": {"count": 3, "shortest_Å": 2.29, "mean_Å": 2.39}, "Ru": {"count": 12, "shortest_Å": 2.66, "mean_Å": 2.98}}, "charge_e": 1.46, "volume_Å³": 12.4, "moment_μB": 0.0}, "host_atoms_displaced_over_1_Å_at_the_start": {"B": 2, "Ru": 1}, "rise_in_the_cell's_pressure_on_insertion_GPa": 3.76, "estimated_change_at_a_relaxed_volume_eV": {"solution_energy": -0.2, "barrier": -0.15}, "at_the_top": {"neighbours": {"B": {"count": 3, "shortest_Å": 2.45, "mean_Å": 2.59}, "Ru": {"count": 10, "shortest_Å": 2.52, "mean_Å": 2.73}}, "charge_e": 1.38, "volume_Å³": 11.6, "moment_μB": 0.0, "atoms_near": "B -1.96 -1.38 0.51; B -0.02 2.44 0.57; Ru -1.41 -1.17 -1.73; Ru -1.56 1.86 -0.85; Ru 2.04 -0.95 1.28; Ru 1.45 1.97 -0.86; Ru 0.71 1.22 2.18; Ru -0.56 -1.21 2.34; Ru 1.30 -1.47 -1.87; Ru 0.13 -2.73 0.23; B -1.35 1.87 1.60; Ru -0.06 0.83 -2.83; B 2.09 0.52 -2.43; Ru 3.24 0.03 -0.71"}, "moving_most_across_the_top": "Ru, 2.6 Å from the guest", "at_the_end": {"neighbours": {"B": {"count": 2, "shortest_Å": 2.45, "mean_Å": 2.45}, "Ru": {"count": 12, "shortest_Å": 2.65, "mean_Å": 2.86}}, "charge_e": 1.41, "volume_Å³": 12.3, "moment_μB": 0.0}, "jump_Å": 2.93, "neighbours_left_behind": 10, "other_atoms_that_moved_over_1_Å": ["Ru 3.0", "Ru 2.3", "Ru 1.9", "B 1.1"], "band": [[0.0, 0.0], [0.6, 0.86], [1.4, 2.03], [1.7, 1.92], [1.8, 1.67], [2.0, 1.4], [2.2, 1.61], [2.6, 0.32], [2.8, 0.13], [2.9, 0.44], [2.9, 0.38]], "band's_warnings": ["neb_end_point"], "other_bands'_tops_eV": ["2.44 (unfinished)", "3.16 (unfinished)", "3.17 (unfinished)"], "moved_with_spin": false, "rise_in_the_cell's_pressure_from_start_to_top_GPa": 1.3}}], "run_times": ["a search for paths on the learned potential PET-MAD-S 1.6 (109 atoms): 3,439 s on 16 vCPUs (Intel Xeon).", "r²SCAN relaxations and elastic bands in our DFT code, for a guest in a void, 14 runs (109 atoms): 36 to 140 s each on one H100.", "searches for saddles and their ends with a learned potential, and not DFT, 7 runs (109 atoms): 56 to 178 s each on one shared H100.", "searches for lower electronic states, and single points in r²SCAN, PBEsol and RPBE, in our DFT code, 7 runs (108 to 109 atoms): 31 to 99 s each on one H100.", "a search for paths on the learned potential PET-MAD-S 1.6 (109 atoms): 1,928 s on 4 vCPUs (AMD EPYC).", "r²SCAN relaxation of an element's crystal in our DFT code (1 atoms): 9 s on 8 vCPUs (AMD EPYC).", "PBEsol relaxation of an element's crystal in our DFT code (1 atoms): 7 s on 8 vCPUs (AMD EPYC).", "RPBE relaxation of an element's crystal in our DFT code (1 atoms): 6 s on 8 vCPUs (AMD EPYC).", "searches for lower electronic states, and single points in r²SCAN, PBEsol and RPBE, in our DFT code, 2 runs (108 atoms): 33 to 41 s each on one H200."]}